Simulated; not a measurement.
{"formula": "YPd8Au2", "space_group": "C2/m", "property": "Bader charges", "method": {"name": "r²SCAN, with Bader's analysis of the density", "program": "our DFT code", "known_error": "In our tests on over 100 crystals, our DFT code's and VASP's mean charges of an element differed by 0.01 e in the median, and by about 0.3 e at most, in perchlorates, where our DFT code's match a calculation with all the electrons."}, "notes": ["Sites are numbered by element in the order of the structure's list, and are given only where an element's atoms differ by 0.05 e or more.", "A Bader charge is not an oxidation state: in a salt it's usually smaller, and in an alloy it also counts how the atoms share the space.", "Our own script averages the atoms' charges, and gives any maximum of the density on a bond between two like atoms of a non-metal or metalloid to those atoms.", "Electrons between the atoms, as in an electride, count as an atom's unless the density has a maximum there.", "The values leave out spin–orbit coupling."], "structure": {"cell": {"a": 14.381, "b": 4.056, "c": 6.349, "beta": 105.64}, "sites": [["Y", "2a", 0, 0, 0], ["Pd", "4i", 0.0907, 0, 0.4603], ["Pd", "4i", 0.1831, 0, 0.9102], ["Pd", "4i", 0.3626, 0, 0.8139], ["Pd", "4i", 0.4536, 0, 0.2767], ["Au", "4i", 0.2729, 0, 0.3597]], "relaxed_in": "r²SCAN", "starting_structure": "a calculated one from the Alexandria database"}, "values": {"mean_charges_e": {"Y": 1.73, "Pd": -0.18, "Au": -0.15}, "charges_of_unlike_sites_e": {"Pd1": -0.12, "Pd2": -0.12, "Pd3": -0.23, "Pd4": -0.26}, "mean_basin_volumes_Å3": {"Y": 12.8, "Pd": 16.3, "Au": 17.6}}, "ground_state": {"method": "r²SCAN", "program": "our DFT code", "energy_above_hull_meV_per_atom": 12, "magnetic_order": "none"}, "run_times": {"this_property": ["Our DFT code, r²SCAN single point with Bader charges (11 atoms, 540 k-points): 20 s on 16 vCPUs (AMD EPYC)."]}}